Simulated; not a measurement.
{"formula": "NbO2", "space_group": "I4_1/a", "property": "the electronic and static permittivities, Born charges and optical vibrations at Γ", "method": {"name": "the dielectric response, starting from the crystal as relaxed in r²SCAN+D3", "program": "our DFT code", "run_in": "r²SCAN+D3", "as_run": ["Our DFT code calculated the response to a field and the vibrations at Γ by perturbation theory in r²SCAN+D3, for the relaxed crystal."], "by_quantity": ["birefringence: r²SCAN+D3, of the electrons alone, at long wavelengths; in size", "refractive index: r²SCAN+D3, of the electrons alone, at long wavelengths"], "in_general": "Perturbation theory gives the electronic permittivity and, except in most magnets, the Born charges. Where it can't take the ground state's functional, another stands in. Harmonic vibrations give the ions' part. Against measurements, r²SCAN's electronic permittivity was typically 5% off (HSE06's 2%), at worst 31% high or 66% low, and the top frequency 3%. Across 120 crystals, r²SCAN's static permittivity was typically 4% off below 20, and 21% above. Our DFT code gives the electrons' response and force constants. A repeat uses VASP. Our own scripts take slopes where runs give only forces or Berry phases, impose symmetry and sum rules, find the modes, and apply Gonze and Lee's formulas.", "caveats": ["In our tests r²SCAN's ε∞ was 7% above measurement in GaAs, but 29% in Cu₂O, whose band edge has d states."]}, "notes": ["Our DFT code calculated the response to a field and the vibrations at Γ by perturbation theory in r²SCAN+D3, for the relaxed crystal."], "caution": "Some of these results are doubtful; see the notes after them.", "values": {"electronic_permittivity": 9.83, "static_permittivity": 31.4, "refractive_index": 3.135, "birefringence": 0.044, "lowest_optical_vibration_at_Γ_in_cm⁻¹": 71, "highest_vibration_at_Γ_without_the_longitudinal_shift_in_cm⁻¹": 784, "highest_vibration_at_Γ_with_the_longitudinal_shift_in_cm⁻¹": 784}, "structure": {"origin_choice": 2, "cell": {"a": 13.694, "c": 5.978}, "sites": [["Nb", "16f", 0.1139, 0.1243, 0.4736], ["Nb", "16f", 0.1252, 0.3844, 0.2208], ["O", "16f", 0.0126, 0.3742, -0.0105], ["O", "16f", 0.0261, 0.3757, 0.5034], ["O", "16f", 0.125, 0.024, 0.7485], ["O", "16f", 0.1251, 0.0127, 0.2572]], "relaxed_in": "r²SCAN+D3", "starting_structure": "a measured one from the Crystallography Open Database"}, "notes_on_the_results": {"notes": ["Electronic permittivity ε∞, with the ions held: 9.92 in the plane of a and b and 9.65 along c, with a mean of 9.83. Well below the gap and above the vibrations, the mean gives a refractive index of 3.135, and the birefringence is 0.044, with the lower index for a field along c. In r²SCAN+D3, whose gaps are usually too narrow, the least direct gap is only 0.79 eV, so the index and the figures that follow from it may be too large. In our tests r²SCAN's ε∞ was 7% above measurement in GaAs, but 29% in Cu₂O, whose band edge has d states.", "Born charges in e, as means over directions: Nb1 +5.66 (principal values +4.06, +5.06 and +7.87), Nb2 +4.57 (principal values +2.71, +3.11 and +7.88), O1 −2.09 (principal values −4.41, −1.40 and −0.47), O2 −2.90 (principal values −4.43, −3.11 and −1.16), O3 −3.00 (principal values −4.78, −3.05 and −1.18), O4 −2.23 (principal values −4.68, −1.38 and −0.64).", "Static permittivity, with the ions free and the cell held: 36.4 in the plane of a and b and 21.4 along c, with a mean of 31.4. Of the 21.6 that the ions add to the mean, 6.06 comes from the vibration at 142 cm⁻¹ (kinetic energy 67% Nb and 33% O), 4.25 from that at 220 cm⁻¹ (81% O and 19% Nb) and 2.77 from that at 572 cm⁻¹ (93% O). The lowest vibration that adds 0.1 or more is at 99 cm⁻¹ (87% Nb and 13% O), and adds 0.30. The polar vibrations' mean frequency, weighted by what each adds and taken over inverse squares, is 200 cm⁻¹.", "Optical vibrations at Γ, without the longitudinal shift, run from 71 to 784 cm⁻¹, and number 141. The lowest one's kinetic energy is 88% Nb and 12% O, and the highest one's 99% O. With the field that a long polar wave brings, the polar vibrations reach 774 cm⁻¹ at most, so the highest frequency is still the 784 of one that isn't polar."], "on_the_method": {"caveats": ["In r²SCAN+D3, whose gaps are usually too narrow, the least direct gap is only 0.79 eV, so the index and the figures that follow from it may be too large."]}}, "run_times": {"this_calculation": ["Our DFT code, r²SCAN+D3 DFPT Γ-point phonons, permittivity and Born charges with their ground state (48 atoms, 81 k-points, 160-point k-mesh for the field's response in a reduced basis): 67 min on 32 vCPUs (AMD EPYC)."]}}